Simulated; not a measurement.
{"formula": "LiMg2AlS4", "space_group": "Pmn2_1", "property": "refractive index and optical absorption", "method": {"name": "r²SCAN by independent particles, moved to HSE06's gap, without excitons, local fields, phonons or spin–orbit coupling", "program": "dft", "known_error": "In our tests on 54 crystals with direct gaps over 1.2 eV, it missed the refractive index measured below the gap by 3% on average, while Abbe numbers were about a quarter too high, and absorption near the edge was often only half the measured."}, "notes": ["The remaining notes are on the crystal's structure and ground state.", "The gap in r²SCAN is typically 20 to 30% too narrow, by our tests."], "values": {"refractive_index_at_long_wavelengths": 1.99, "electronic_permittivity": 3.98, "refractive_index_at_589_nm": 2.05, "refractive_index_at_589_nm_by_polarisation": {"along a": 2.04, "along b": 2.05, "along c": 2.06}, "birefringence_at_long_wavelengths": 0.014, "birefringence_at_589_nm": 0.017, "abbe_number": 26, "onset_of_direct_absorption_at_1_per_μm_eV": 4.99, "onset_above_band_gap_eV": 0.04, "onset_of_direct_absorption_at_10_per_μm_eV": 5.59, "direct_absorption_at_589_nm_per_μm": 0, "efficiency_of_an_ideal_solar_cell_0.5_μm_thick_by_direct_absorption_percent": 0.0}, "structure": {"cell": {"a": 7.98, "b": 6.744, "c": 6.345}, "sites": [["Li", "2a", 0, 0.16, 0], ["Mg", "4b", 0.2475, 0.3267, 0.4965], ["Al", "2a", 0, 0.8269, 0.4952], ["S", "2a", 0, 0.143, 0.6131], ["S", "2a", 0, 0.8237, 0.1392], ["S", "4b", 0.2354, 0.6744, 0.6094]], "relaxed_in": "r²SCAN", "starting_structure": "a calculated one from the Alexandria database"}, "ground_state": {"method": "r²SCAN", "program": "dft", "energy_above_hull_meV_per_atom": 11, "magnetic_order": "none"}, "notes_on_the_results": {"notes": ["Every transition is moved up by 0.41 eV, which makes the least direct gap 4.95 eV, as in HSE06. That is also its band gap.", "The transition across r²SCAN's least direct gap, at Γ, is allowed: its Kane energy 2|p|²/m is 7.86 eV, as a mean over polarisations (0.00 along a, 12 along b and 12 along c). That is summed over the 2 transitions within about 0.03 eV of the lowest. Another strong transition lies only 0.12 eV higher, and isn't counted.", "Some polarisation reaches 1 per μm at 4.96 eV, and at 5.08 eV all of them do, a spread of 0.12 eV. By axis, it is first reached at 5.08 eV along a, 4.99 eV along b and 4.96 eV along c.", "Up to 12 eV, the mean ε₂, smoothed by 0.1 eV, has a peak of 8.1 at 7.1 eV.", "The onsets share the error of HSE06's gap. In our tests on crystals other than halides to which it gave 4 to 6 eV, HSE06 missed 14 measured band gaps by 0.4 eV on average, nearly always too narrow, and 28 edges of absorption by as much, either way."]}, "run_times": {"this_property": ["HSE06 single point with band energies (16 atoms, 3×3×3 k-mesh, bands at 8 k-points): 18 s on 16 vCPUs (AMD EPYC).", "r²SCAN single point with independent-particle optics (16 atoms, 54 k-points, 115 bands, k·p interpolation between the k-points): 51 s on 4 vCPUs (AMD EPYC).", "r²SCAN single point with independent-particle optics (16 atoms, 54 k-points, 1 k-point for the optics, 38 empty bands): 16 s on 4 vCPUs (AMD EPYC).", "Together these used 9.3 vCPU-minutes."]}}